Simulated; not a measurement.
{"formula": "MnCu3", "space_group": "I4/mmm", "property": "magnetic moments under pressure", "method": {"name": "r²SCAN, from cells of slightly less and more volume with the shape and atoms relaxed, at 0 K", "program": "dft", "known_error": "In our tests of r²SCAN on three strongly magnetic metals, the net moment's fall with pressure was within 12% of the measured one in two of them, but three times too small in YFe₂, and in 29 crystals whose d ln m/d ln V was 1 or more, another meta-GGA found no magnetic order in half, and typically differed by a factor of two in the rest."}, "notes": ["The remaining notes are on the crystal's structure and ground state.", "r²SCAN can give a metal moments that are too large, or that the real one lacks, and can choose the wrong order."], "values": {"log_moment_slope_with_log_volume": 0.33, "hydrostatic_bulk_modulus_GPa": 135}, "structure": {"cell": {"a": 3.67, "c": 14.676}, "sites": [["Mn", "4e", 0, 0, 0.1256], ["Cu", "4c", 0, 0.5, 0], ["Cu", "4d", 0, 0.5, 0.25], ["Cu", "4e", 0, 0, 0.3758]], "relaxed_in": "r²SCAN", "starting_structure": "a calculated one from the Alexandria database"}, "ground_state": {"method": "r²SCAN", "program": "dft", "energy_above_hull_meV_per_atom": 25, "magnetic_order": "antiferromagnetic"}, "notes_on_the_results": {"notes": ["With 2% less and more volume (steps of 0.02 in ln V), and the shape and atoms relaxed, in the same magnetic order, the pressure changes by +2.84 and −2.57 GPa, which is a bulk modulus of 135 GPa. Each 1% of volume changes a by 0.33% and c by 0.33%.", "The integral of the spin density's size, which is 1.14 μB per atom, changes by −0.67% when squeezed and by +0.65% when stretched, so d ln m/d ln V is 0.33."]}, "run_times": {"this_property": ["r²SCAN relaxation in a fixed cell, 5 runs (16 atoms, 484 k-points, spin-polarised): from 41 s (1 step) to 75 s (4 steps) on 16 vCPUs (Intel Xeon), summing to 4.7 min."]}}